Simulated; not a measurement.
{"formula": "BaY2O4", "space_group": "Pnma", "property": "point defect", "of": {"defect": "Mg on Y's site", "site": ["Y", "4c", 0.0735, 0.25, 0.3889]}, "method": {"name": "HSE06 supercell at one k-point, with the atoms relaxed from where r²SCAN left them after a search in PBEsol, and corrected for its size, with r²SCAN's changes of energy in a larger supercell of 168 atoms", "program": "VASP 6.6.1, with our DFT code for the band gap and the permittivities, and pydefect 0.10.1 for the correction", "known_error": "Only two deep acceptors' levels were checked, which were 0.06 and 0.13 eV deeper than measured; those tests had no larger supercell and no relaxation in the hybrid."}, "notes": ["This Mg has no valence electron left to give once the defect's charge is −1, so at +1 the further holes are on the host's atoms. Only the nearest neighbours are listed, so longer bonds may be left out. An element's sites are numbered in the order in which the structure lists them.", "The remaining notes are on the crystal's structure and ground state.", "The gap in r²SCAN is typically 20 to 30% too narrow, by our tests."], "caution": "Some of these results are doubtful; see the notes after them.", "structure": {"cell": {"a": 10.412, "b": 3.455, "c": 12.127}, "sites": [["Ba", "4c", 0.2468, 0.25, 0.1491], ["Y", "4c", 0.0735, 0.25, 0.3889], ["Y", "4c", 0.078, 0.25, 0.8911], ["O", "4c", 0.0709, 0.25, 0.5742], ["O", "4c", 0.2906, 0.25, 0.8405], ["O", "4c", 0.384, 0.25, 0.5183], ["O", "4c", 0.4813, 0.25, 0.283]], "relaxed_in": "r²SCAN", "starting_structure": "a calculated one from the Materials Project"}, "values": {"host_band_gap_eV": 4.85, "stable_charges": [1, -1], "transition_levels": [{"charges": "+1/-1", "above_valence_band_eV": 1.05, "below_conduction_band_eV": 3.8}]}, "ground_state": {"method": "r²SCAN", "program": "our DFT code", "energy_above_hull_meV_per_atom": 0, "magnetic_order": "none"}, "notes_on_the_results": {"notes": ["Charges from +1 to −1 were calculated, in a supercell of 84 atoms whose images lie 10.4 Å apart. There, at one mean-value k-point, away from Γ, VASP relaxed 40 defect structures with PBEsol, and then, with r²SCAN, the best at each charge that the defect held. A relaxation stops, often at its first step in the second functional, once it is predicted to gain under 4 meV more in the first or 8 meV in the second, and that gain is counted. One that runs out of steps may have up to 50 meV left. The size correction (after Kumagai and Oba) uses a static permittivity of 17.5 to 18.7 by axis. Each of two sites of Y had its own search through the charges. The numbers here are for the site Y1, on which the defect costs least in r²SCAN, to within 0.05 eV, at a charge of +1.", "VASP then relaxed the perfect cell and three of the defect's structures in HSE06, on the same lattice. The perfect cell's atoms moved by up to 0.01 Å, which gained 0.02 eV, and the defect's structures were given the same moves beforehand. The valence-band top is the perfect cell's highest level, moved by r²SCAN's step from its k-point to the true top. The gap of 4.85 eV is HSE06's by our DFT code on r²SCAN's structure, plus the 0.01 eV by which relaxing widened it at the cell's k-point.", "With r²SCAN, VASP also relaxed the states that are stable or nearly so in a larger supercell, of 168 atoms whose images lie 14.7 Å apart, and corrected them likewise. That changed their energies by 0.00 eV at +1, −0.06 eV at 0 and −0.04 eV at −1. HSE06 wasn't run in that cell, and its energies at those charges are given the same changes.", "As the Fermi level rises through the gap, the defect's charge goes from +1 to −1. (+1/−1) lies 1.05 eV above the valence-band top and 3.80 eV below the conduction-band bottom. It takes more than one electron at once (negative U), and there the charge 0 lies 0.19 eV higher.", "Counting from the valence-band top, the study from r²SCAN's energies, in HSE06's gap of 4.84 eV on r²SCAN's structure, has (+1/−1) at 0.96 eV.", "At a charge of −1, it has 6 O at 2.13 to 2.38 Å, where Y had 6 O at 2.24 to 2.33 Å. At a charge of +1, it has 5 O at 2.03 to 2.21 Å, where Y had 6 O at 2.24 to 2.33 Å (of which 1 O is now 2.56 Å away), and lies 0.4 Å off the site, and 2 O atoms have moved 0.6 to 0.8 Å towards the defect's site, and two O have formed a bond of 1.51 Å.", "The defect's own relaxation in HSE06 gained 0.04 eV at +1, 0.16 eV at 0 and 0.02 eV at −1.", "The following capture's numbers are only for information, and aren't settled, since one of its two states isn't counted as stable. At a charge of 0 the defect can capture an electron from the conduction-band bottom, which frees 3.98 eV. The atoms then move, by 3.1 amu^½ Å in mass-weighted distance, and give 1.64 eV to phonons, so the emission peaks at 2.34 eV. Of that relaxation, 0.33 eV is the correction for the cell's size, mostly for the ions' polarisation beyond it. The motion and its forces are only those within the cell. By the forces that set off that motion, the phonons' mean energy is 51 meV, and so the Huang–Rhys factor is 32. That makes the band 0.68 eV wide at half its height in the cold, and 0.79 eV at 300 K. The two states' parabolas cross 0.83 eV up, which is the classical barrier to capture without light. Any error in HSE06's gap passes into these energies. This capture is at the level (0/−1), 0.87 eV above the valence-band top and 3.98 eV below the conduction-band bottom. That isn't among the levels above, since the state at a charge of 0 misses being stable by 0.19 eV where it comes nearest. In that state, with one unpaired electron and 92% of the atoms' spin on two O, it has 6 O at 2.11 to 2.39 Å, where Y had 6 O at 2.24 to 2.33 Å.", "The levels on the other site are only for information, and are from r²SCAN's energies in the first supercell, counted from HSE06's valence-band top. On Y2 it costs 0.12 eV more in mid-gap, and has (+1/0) unsettled at 0.73 eV; (0/−1) at 1.06 eV.", "HSE06 often makes so wide a gap too narrow, by a few tenths of an eV or, in the widest, by over 2 eV, so levels may lie further from one edge or both than is given, and one just inside the true gap may be missed.", "The remaining notes are on the crystal's structure and ground state.", "Learned potentials relaxed some other structures of this formula and put them higher, and DFT didn't calculate them, so one may still be lower."]}, "run_times": {"this_property": ["Our DFT code, r²SCAN single point (28 atoms, 24 k-points): 22 s on 4 vCPUs (Intel Xeon 6975P-C).", "Our DFT code, HSE06 single point with band energies (28 atoms, 12 k-points, bands at 4 k-points): 2.0 min on 16 vCPUs (AMD EPYC).", "Our DFT code, r²SCAN single point with band energies (28 atoms, 48 k-points, bands at 4 k-points): 22 s on 4 vCPUs (Intel Xeon 6975P-C).", "Our DFT code, r²SCAN DFPT Γ-point phonons, permittivity and Born charges with their ground state (28 atoms, 24 k-points, further k-points of its own for the field's response): 56 s on 16 vCPUs (AMD EPYC).", "pydefect, finite-size charge corrections, 51 runs: 2 to 5 s each on 4 vCPUs, summing to 2.1 min.", "Its runs, timed or not, include those on the perfect crystal, and the semilocal search for the defect's structures."]}}